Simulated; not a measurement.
{"formula": "Ba6AgAu", "space_group": "R-3", "property": "Bader charges", "method": {"name": "r²SCAN, with Bader's analysis of the density", "program": "our DFT code", "known_error": "In our tests on over 100 crystals, our DFT code's and VASP's mean charges of an element differed by 0.01 e in the median, and by about 0.3 e at most, in perchlorates, where our DFT code's match a calculation with all the electrons."}, "notes": ["A Bader charge is not an oxidation state: in a salt it's usually smaller, and in an alloy it also counts how the atoms share the space.", "Our own script averages the atoms' charges, and gives any maximum of the density on a bond between two like atoms of a non-metal or metalloid to those atoms.", "Electrons between the atoms, as in an electride, count as an atom's unless the density has a maximum there.", "The values leave out spin–orbit coupling."], "caution": "The crystal's structure or ground state is in some doubt; see the notes after the results.", "values": {"mean_charges_e": {"Ba": 0.63, "Ag": -1.77, "Au": -1.98}, "mean_basin_volumes_Å3": {"Ba": 54.2, "Ag": 57.0, "Au": 56.9}}, "structure": {"cell": {"a": 8.072, "c": 23.355}, "sites": [["Ba", "18f", 0.006, 0.3381, 0.0843], ["Ag", "3a", 0, 0, 0], ["Au", "3b", 0, 0, 0.5]], "relaxed_in": "r²SCAN", "starting_structure": "a calculated one from the Alexandria database"}, "ground_state": {"method": "r²SCAN", "program": "our DFT code", "energy_above_hull_meV_per_atom": 19, "magnetic_order": "none", "kind_of_order_is_decided_in_this_method": false}, "notes_on_the_results": {"notes": ["The remaining notes are on the crystal's structure and ground state.", "A rougher run with a net moment of 1 μB held in the primitive cell lay 5.0 meV per atom lower, so a state with moments probably lies lower."]}, "run_times": {"this_property": ["Our DFT code, r²SCAN single point with Bader charges (8 atoms, 6×6×6 k-mesh): 34 s on 4 vCPUs (AMD EPYC)."]}}